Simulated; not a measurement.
{"formula": "PdAs2", "space_group": "Pa-3", "property": "electron–phonon coupling and superconductivity", "method": {"name": "Harmonic phonons and their coupling to the electrons by linear response in r²SCAN, without spin–orbit coupling, and then the isotropic Eliashberg equations, with an assumed μ* of 0.13, the conventional value (arXiv:cond-mat/9604124), which we take at the phonons' root mean square energy", "program": "dft", "known_error": "In our tests on 39 superconductors it gave 0.3 to 5.5 times the measured transition temperature, and typically 1.3 times, on 20 its λ was typically 1.5 times the value inferred from experiment, and a few metals that hardly superconduct, or don't, got transitions of up to 12 K."}, "notes": ["The mesh of phonons stands for a supercell 12 Å wide. The electrons' smearing of 0.4 eV, with which the phonons were calculated, can hide a weak charge-density wave. For the sums over the Fermi surface, the phonons and their coupling were interpolated onto a much denser mesh.", "A transition temperature of zero means that none was found down to 0.1 K."], "values": {"electron_phonon_coupling_lambda": 0.1, "lambda_by_the_element_that_moves": {"Pd": 0.04, "As": 0.06}, "three_lowest_branches_share_of_lambda_percent": 16, "most_strongly_coupled_share_of_the_zone_that_gives_half_of_lambda_percent": 27, "superconducting_temperature_K": 0.0, "superconducting_temperature_at_other_mu_star_K": {"0.10": 0, "0.16": 0}, "superconducting_temperature_anisotropic_K": 0.0, "sommerfeld_coefficient_with_phonon_enhancement_mJ_per_K2_per_mol_of_formula_units": 1.1, "states_of_both_spins_at_fermi_level_per_eV_per_atom": 0.15, "plasma_energy_eV": 2.0, "root_mean_square_fermi_speed_1e6_m_per_s": 0.43, "coupling_weighted_logarithmic_mean_phonon_energy_meV": 17, "coupling_weighted_root_mean_square_phonon_energy_meV": 21, "lambda_times_mean_square_phonon_energy_meV2": 44, "phonon_energy_below_which_half_of_lambda_lies_meV": 20, "highest_phonon_energy_meV": 35}, "structure": {"cell": {"a": 6.028}, "sites": [["Pd", "4a", 0, 0, 0], ["As", "8c", 0.3841, 0.3841, 0.3841]], "relaxed_in": "r²SCAN", "starting_structure": "a measured one from the Crystallography Open Database"}, "ground_state": {"method": "r²SCAN", "program": "dft", "energy_above_hull_meV_per_atom": 0, "magnetic_order": "none"}, "notes_on_the_results": {"notes": ["With an eighth of the points on the mesh for the Fermi surface, λ comes out within 1%. The full mesh's density of states is within 3% of the converged one. The phonons' own mesh wasn't refined."]}, "run_times": {"this_property": ["r²SCAN single point, 2 runs (12 atoms): 4 s (54 k-points) and 10 s (432 k-points) on 4 vCPUs.", "r²SCAN relaxation (12 atoms, 250 k-points, 2 steps): 11 s on 4 vCPUs (Intel Xeon 6975P-C).", "r²SCAN DFPT electron–phonon coupling with its ground state, Boltzmann resistivity and Eliashberg equations (12 atoms, 6×6×6 k-mesh, 2×2×2 q-mesh, 14×14×14 fine k- and q-mesh): 12 min on 60 vCPUs (Intel Xeon).", "Together these used 12 vCPU-hours."]}}